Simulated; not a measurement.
{"formula": "UH4C8O6", "space_group": "P-1", "property": "dielectric response", "method": {"name": "r²SCAN perturbation theory for the field, and r²SCAN+rVV10 finite displacements for the vibrations, at 0 K", "program": "dft", "known_error": "In our tests against measurements, in r²SCAN, electronic permittivities under 5, in transition metals' compounds, were typically 10% off (4 crystals), and static ones under 20 were 4% off (85, mostly measured at room temperature), but no tested crystal was molecular or hydrogen-bonded or had Pa or a heavier actinide."}, "notes": ["Harmonic stretches of bonds to H lie several per cent above the real ones.", "Any group that turns in the real crystal, and would add to the static permittivity, is held here in one orientation.", "The indices and the reflectance, at normal incidence, hold well below the gap and above the vibrations, and the polarisability is by Clausius and Mossotti's relation. A single permittivity is a mean over directions, and the single index and the reflectance follow from the mean electronic permittivity. The principal indices are listed lowest first, and the birefringence is their spread.", "Tensors have x along a and y in the plane of a and b, and a Born tensor is that of the atom at its site's listed position, with a row for each direction of the field. An element's sites are numbered in the structure's order.", "The listed frequencies are harmonic, at Γ and transverse, with each degenerate set given once. Stability away from Γ wasn't calculated.", "The values leave out spin–orbit coupling.", "The remaining notes are on the crystal's structure and ground state.", "The gap in r²SCAN+rVV10 is typically 20 to 30% too narrow, by our tests.", "With spin–orbit coupling a gap in r²SCAN+rVV10 is usually too narrow, so it needn't be nearer the real one than the gap without."], "values": {"static_permittivity": 5.08, "electronic_permittivity": 3.37, "ionic_permittivity": 1.71, "refractive_index": 1.84, "principal_refractive_indices": [1.56, 1.887, 2.028], "birefringence": 0.468, "reflectance_below_the_gap": 0.087, "electronic_polarisability_Å3_per_formula_unit": 22.9, "static_permittivity_tensor": [[6.08, 0.47, -0.11], [0.47, 3.94, -1.32], [-0.11, -1.32, 5.22]], "electronic_permittivity_tensor": [[3.44, 0.43, 0.05], [0.43, 2.92, -0.61], [0.05, -0.61, 3.75]], "born_charges_e": [{"site": "U", "mean": 5.49, "tensor": [[5.81, 0.26, -0.44], [0.29, 5.13, -0.24], [0.9, 0.01, 5.53]]}, {"site": "H1", "mean": 0.09, "tensor": [[0.03, -0.12, -0.02], [-0.13, 0.1, 0.02], [-0.01, 0.01, 0.14]]}, {"site": "H2", "mean": 0.17, "tensor": [[0.21, 0, -0.01], [0.04, 0.2, 0.02], [0.03, 0.03, 0.11]]}, {"site": "C1", "mean": -0.04, "tensor": [[0.01, 0.18, -0.26], [0.01, -0.02, -0.17], [0.18, 0.04, -0.1]]}, {"site": "C2", "mean": -0.1, "tensor": [[-0.18, -0.13, 0.2], [0.04, -0.15, 0.12], [-0.17, -0.09, 0.02]]}, {"site": "C3", "mean": 2.68, "tensor": [[3.44, 1.14, 0.9], [0.7, 1.48, -1.31], [-0.08, -1.15, 3.12]]}, {"site": "C4", "mean": -0.4, "tensor": [[-0.11, -0.11, 0.18], [-0.05, -0.32, 0.51], [0.26, 0.59, -0.77]]}, {"site": "O1", "mean": -1.31, "tensor": [[-0.87, -0.38, -0.27], [-0.39, -1.68, -0.76], [-0.37, -0.98, -1.38]]}, {"site": "O2", "mean": -1.91, "tensor": [[-2.92, -1.26, 0.93], [-0.92, -1.17, 0.79], [0.87, 0.73, -1.63]]}, {"site": "O3", "mean": -1.93, "tensor": [[-2.52, 0.56, -1.44], [0.56, -1.01, 0.9], [-1.17, 0.82, -2.27]]}], "infrared_active_frequencies_cm-1": [88, 124, 152, 158, 224, 237, 254, 286, 422, 457, 513, 567, 742, 825, 903, 925, 1016, 1030, 1131, 1180, 1371, 1381, 1418, 1499, 1523, 3184, 3203], "permittivity_that_each_adds": [0.03, 0.03, 0.2, 0.09, 0.06, 0.36, 0.09, 0.25, 0.0, 0.02, 0.06, 0.07, 0.03, 0.01, 0.0, 0.08, 0.0, 0.0, 0.0, 0.0, 0.06, 0.11, 0.01, 0.13, 0.0, 0.0, 0.0], "other_optical_frequencies_cm-1": [76, 123, 146, 180, 198, 254, 263, 325, 399, 586, 642, 698, 709, 815, 849, 872, 878, 1009, 1163, 1199, 1320, 1451, 1477, 1606, 1638, 3186, 3204], "highest_polar_longitudinal_frequency_cm-1": 3203}, "structure": {"cell": {"a": 5.04, "b": 5.535, "c": 8.326, "alpha": 90.61, "beta": 86.69, "gamma": 69.89}, "sites": [["U", "1a", 0, 0, 0], ["H", "2i", 0.2189, 0.2105, 0.4947], ["H", "2i", 0.285, 0.4395, 0.2493], ["C", "2i", 0.3413, 0.3374, 0.4958], ["C", "2i", 0.3772, 0.4661, 0.3594], ["C", "2i", 0.4235, 0.237, 0.7838], ["C", "2i", 0.4642, 0.371, 0.6366], ["O", "2i", 0.0092, 0.7335, 0.8762], ["O", "2i", 0.238, 0.1309, 0.789], ["O", "2i", 0.4226, 0.7674, 0.1]], "relaxed_in": "r²SCAN+rVV10", "starting_structure": "a measured one from the Crystallography Open Database"}, "ground_state": {"method": "r²SCAN+rVV10", "program": "dft", "energy_above_hull_meV_per_atom": 165, "magnetic_order": "none"}, "notes_on_the_results": {"notes": ["Light that passes straight through the layers has indices of 1.822 and 2.028, which differ by 0.206.", "For a field straight across the layers the static permittivity is 3.11. Of the 1.71 that the ions add to the mean permittivity, 0.36 comes from the vibration at 237 cm⁻¹ (kinetic energy 66% O, 22% U and 12% C), 0.25 from that at 286 cm⁻¹ (68% O, 16% U and 15% C) and 0.20 from that at 152 cm⁻¹ (45% O, 30% C and 23% U). The polar vibrations' mean frequency, weighted by what each adds and taken over inverse squares, is 255 cm⁻¹. That leaves out those under 152 cm⁻¹, which together add only 0.06.", "The lowest optical vibration's kinetic energy is 77% O and 21% C, and the highest one's 91% H.", "The structure's symmetry forbids piezoelectricity."]}, "run_times": {"this_property": ["r²SCAN+rVV10 finite-difference Γ-point phonons with their ground state (19 atoms, 80 k-points): 16 min on 16 vCPUs (AMD EPYC).", "r²SCAN DFPT permittivity and Born charges with their ground state (19 atoms, 80 k-points, 320-point k-mesh for the field's response in a reduced basis, 600-point k-mesh for the sum of the electric susceptibility): 3.7 min on 16 vCPUs (AMD EPYC).", "Together these used 5.2 vCPU-hours."]}}